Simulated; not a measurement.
{"formula": "ThO2", "space_group": "Fm-3m", "property": "quasiparticle band gap", "method": {"name": "G₀W₀ from r²SCAN with the DFT code's correction for the incomplete basis and the self-energy's off-diagonal terms, without phonons or spin–orbit coupling, but for the values that name the coupling", "program": "The DFT code, with the basis correction and the off-diagonal terms from", "known_error": "In our tests on 3 compounds of La or Th, G₀W₀ from r²SCAN with the basis correction and the off-diagonal terms missed 3 measured band gaps by 0.4 eV on average (by 7% in the median) and by 0.6 at worst, and was always too wide. Spin–orbit coupling was included in those tests."}, "notes": ["For the gap with spin–orbit coupling, each band edge is moved as the coupling moves it in r²SCAN.", "Excitons absorb light below this gap: by some tens of meV in a covalent semiconductor, by up to several tenths of an eV in an oxide, and by 1 to 4 eV where molecular ions or separate groups, such as NO₂⁻ or VO₄³⁻, hold them.", "Coordinates of k are in the reciprocal axes of the conventional cell."], "structure": {"cell": {"a": 5.602}, "sites": [["Th", "4a", 0, 0, 0], ["O", "8c", 0.25, 0.25, 0.25]], "relaxed_in": "r²SCAN", "starting_structure": "a measured one from the Crystallography Open Database"}, "values": {"band_gap_eV": 6.53, "gap_type": "indirect, but nearly direct", "valence_top_at": "near k = (0.52, 0.52, 0)", "conduction_bottom_at": "near k = (0.66, 0.66, 0)", "least_direct_gap_eV": 6.62, "least_direct_gap_at": "near k = (0.6, 0.6, 0)", "numerical_error_eV": 0.34, "quasiparticle_weight_at_valence_top": 0.78, "quasiparticle_weight_at_conduction_bottom": 0.82, "gap_between_the_same_states_in_r²SCAN_eV": 4.91, "gap_between_the_same_states_with_bare_exchange_eV": 15.9, "band_gap_with_spin_orbit_eV": 6.52, "least_direct_gap_with_spin_orbit_eV": 6.61}, "measured": ["The measured band gap is 5.9 eV, at an unstated temperature, on a single crystal and a film, taken here to be of the form with space group Fm-3m (quoted by Elwell et al., Nature, 2025).", "A measured gap includes the effects of vibrations and of spin–orbit coupling, which usually narrow it, and an optical one is lower again by the exciton's binding. Where the gap is indirect, a value that isn't said to be direct or indirect may be the lowest direct gap.", "Measured: band gap 5.4 eV (fluorite (cubic), single crystal, spectroscopic ellipsometry).", "Measured: band gap 5.75 eV."], "ground_state": {"method": "r²SCAN", "program": "dft", "energy_above_hull_meV_per_atom": 0, "band_gap_eV": 4.91, "band_gap_with_spin_orbit_eV": 4.91, "magnetic_order": "none"}, "notes_on_the_results": {"notes": ["At their nearest, the two edges' k-points lie 0.22 Å⁻¹ apart.", "On 125 k-points, with the screening and the empty bands cut off at 100 eV, G₀W₀'s gap is an unconverged 6.58 eV between the two states that form the edges with the basis correction, but before the bands mix. Extrapolating the mesh, from 64 and 125 points, changes that by −0.01 eV. The DFT code's own correction for the incomplete basis, taken from two further runs on that finer mesh, one without it and one with it and with the program's own choice of bands and screening cutoff, changes it by +0.11 eV. The self-energy's off-diagonal terms, which let the bands mix, are from one more run on that mesh, with more bands, and change the gap by −0.15 eV. An edge lies between the mesh's points, where the correction is interpolated. The numerical error is about ±0.34 eV, mostly from the basis. The basis's share of that error isn't measured for this crystal, but is taken as 40% of the correction, and at least 0.25 eV. That of the mixing is taken as 2% of the gap.", "r²SCAN can mix the empty f levels of Th with the d levels, which the off-diagonal terms can undo. For Th the effect of those terms is less sure, and may be overstated.", "The weights Z, the gaps between the same states and any remark on the bands' order are for the states before they mix.", "The compact f levels of Th converge very slowly with the basis in GW, so where they form a band edge, the gap rests on the DFT code's correction for that basis, and may be off by a few tenths of an eV.", "Spin–orbit coupling changes r²SCAN's gap by under 0.02 eV.", "The quasiparticle equation is linearised, but for the off-diagonal terms' effect, which is the difference between its roots with and without them. The weights Z are from the runs without the basis correction.", "The DFT code gives the quasiparticle levels and their correction for the basis, and our own scripts extrapolate them in k-points and interpolate them onto a denser mesh of k-points."]}, "run_times": {"this_property": ["G₀W₀@r²SCAN quasiparticle energies with their ground state, 2 runs (3 atoms, 112 bands, 100 eV screening cutoff): 6 s (4×4×4 k-mesh) and 8 s (5×5×5 k-mesh) on 4 vCPUs (Intel Xeon).", "r²SCAN single point with band energies, 2 runs (3 atoms, 6×6×6 k-mesh): 4 s (bands at 12 k-points) and 4 s (bands at 5 k-points) on 4 vCPUs (Intel Xeon).", "G₀W₀@r²SCAN quasiparticle energies without the basis correction, with their ground state (3 atoms, 5×5×5 k-mesh, 112 bands, 100 eV screening cutoff): 45 s on 4 vCPUs (Intel Xeon).", "G₀W₀@r²SCAN quasiparticle energies with the basis correction, with their ground state (3 atoms, 5×5×5 k-mesh, 98 bands, 101 eV screening cutoff): 45 s on 4 vCPUs (Intel Xeon).", "G₀W₀@r²SCAN quasiparticle energies with the basis correction and off-diagonal terms, with their ground state (3 atoms, 5×5×5 k-mesh, 120 bands, 101 eV screening cutoff): 27 s on 4 vCPUs (Intel Xeon).", "r²SCAN+SOC single point with band energies (3 atoms, 6×6×6 k-mesh, with a search for the band edges over many further k-points): 4 s on 4 vCPUs (AMD EPYC).", "Together these used 9.5 vCPU-minutes."]}}